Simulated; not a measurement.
{"formula": "CaCoF5", "space_group": "C2/c", "property": "effective masses", "method": {"name": "r²SCAN+U without spin–orbit coupling or phonons, as the bare bands' conductivity masses, averaged over each edge's carriers at 300 K", "program": "The DFT code and BoltzTraP2 26.3.1"}, "notes": ["A carrier's mass is the harmonic mean over directions.", "The distance to the next band is the least at one k-point, among the states within 0.1 eV of the edge.", "The masses are averaged over magnetic domains.", "The moments are held in their order, which a real crystal may have lost at 300 K. Another order, even of nearly the same energy, can halve or double a heavy mass.", "Values are capped at 50 mₑ. A heavier mass is only rough, and the interpolation's noise can make it far too light.", "These masses can depend strongly on the U, and with the same U two codes differed by a quarter in one of our tests. Real carriers in such a crystal may hop as small polarons, which are left out.", "The remaining notes are on the crystal's structure and ground state.", "In our tests on five chlorides and bromides, the gap in r²SCAN with a U was up to 1.5 eV too narrow. We have tested no fluoride, whose gap may be several eV too narrow.", "r²SCAN+U can choose the wrong magnetic order, or give one to a crystal that really has none."], "caution": "Some of these results are doubtful; see the notes after them.", "values": {"electron_mass_mₑ": "over 50", "electron_masses_by_direction_mₑ": {"at 6° from a": "over 50", "along b": "over 50", "at 6° from the normal to the ab plane": "over 50"}, "electron_density_of_states_mass_mₑ": 25, "effective_density_of_conduction_states_at_300_K_per_cm3": 3.1e+21, "distance_to_the_next_conduction_band_of_its_spin_eV": 0.0, "hole_mass_mₑ": 4.7, "hole_masses_by_direction_mₑ": {"normal to the bc plane": 1.8, "along b": 17, "along c": 50}, "hole_density_of_states_mass_mₑ": 11, "effective_density_of_valence_states_at_300_K_per_cm3": 9.4e+20, "distance_to_the_next_valence_band_of_its_spin_eV": 0.0}, "structure": {"cell": {"a": 8.965, "b": 6.466, "c": 7.583, "beta": 115.08}, "sites": [["Ca", "4e", 0, 0.4538, 0.25], ["Co", "4a", 0, 0, 0], ["F", "4e", 0, 0.0823, 0.25], ["F", "8f", 0.0125, 0.2984, 0.9704], ["F", "8f", 0.2244, 0.0206, 0.6161]], "relaxed_in": "r²SCAN+U (U = 2.3 eV on Co)", "starting_structure": "a calculated one from the Materials Project"}, "ground_state": {"method": "r²SCAN+U", "program": "dft", "energy_above_hull_meV_per_atom": 0, "magnetic_order": "antiferromagnetic"}, "notes_on_the_results": {"notes": ["Electrons: 93 mₑ at 6° from a, 150 along b and 270 at 6° from the normal to the ab plane, with a harmonic mean of 140. Their density-of-states mass, with all bands and valleys, is 24.6 mₑ. At the edge's own wavevector, the next band of its spin lies 0.04 eV higher. Among the states within 0.1 eV of the edge, that vertical distance falls to zero.", "The magnetic cell is twice as large as the crystal's primitive cell. That folds the bands, so the next band can be the same one, brought from another wavevector."], "on_the_method": {"known_error": "We have no test on magnets or on bands as narrow as its electrons' and holes', whose masses depend strongly on the functional and the U, and whose real carriers often hop as small polarons."}}, "run_times": {"this_property": ["r²SCAN+U single point with band energies, 5 runs (28 atoms, 120 k-points, spin-polarised): from 65 s (bands at 71 k-points) to 3.0 min (bands at 267 k-points) on 16 vCPUs (AMD EPYC), summing to 9.5 min.", "BoltzTraP2, band interpolation and Boltzmann transport (28 atoms, 18 bands, 607 irreducible k-points): 9 s on 4 vCPUs (Intel Xeon).", "Together these used 2.5 vCPU-hours."]}}